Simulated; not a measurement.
{"formula": "Sc6CoAl2", "space_group": "P-62m", "property": "surface energy and work function", "of": {"face": "(1 1 -2 0)", "terminations": ["2 Sc, with CoAl2 at 0.99 Å beneath it as cut", "Sc, with 2 Sc at 0.40 Å beneath it as cut"]}, "method": {"name": "r²SCAN on a slab", "program": "dft", "known_error": "In our r²SCAN tests on four faces of Fe and Ni, work functions were 0.25 to 1.0 eV too low, and Fe's mean surface energy matched measurement; other magnets' are untested."}, "notes": ["The slab was started in the crystal's magnetic order, and no other was tried at the face.", "The surface stress is rough: in our test on one face of a metal, it went from 0.8 to 1.9 N/m with the mesh and the thickness.", "The moments are sizes, for each element's outermost atoms, however deep those lie. Each is within a sphere whose radius is about 0.4 of its atom's shortest bond, so a change in that bond at the face changes the value by that alone.", "The cut breaks 21.2 Sc–Sc (3.24 to 3.34 Å), 17.0 Sc–Al (2.99 to 3.08 Å) and 2.1 Sc–Co (3.16 Å) bonds per nm², for the two new faces together.", "The slab's two sides differ, so its energy and stress are their means, and any pair of numbers is in the order of the terminations.", "The slab is bare and stoichiometric. A learned potential (PET-OMat) chose its cut and starting positions, from which r²SCAN relaxed it, with its middle held. A reconstruction may have been missed, and no other thickness was tried.", "The remaining notes are on the crystal's structure and ground state.", "r²SCAN puts the magnetic metals Cr, Fe and Co too low in energy beside many of their compounds, so one that has been made can seem unstable, most of all where that element is among its competing phases.", "r²SCAN can give a metal moments that are too large, or that the real one lacks, and can choose the wrong order."], "values": {"mean_surface_energy_J_per_m2": 1.29, "work_function_eV": [3.3, 3.38], "mean_tensile_surface_stress_averaged_over_directions_N_per_m": 1.0, "outer_atoms_move_out_from_slab_middle_A": [{"Sc": -0.09}, {"Sc": -0.08}], "moment_within_spheres_of_topmost_atoms_μB": [{"Co": 0.02}, {"Co": 0.09}], "their_moment_within_spheres_in_the_crystal_μB": [{"Co": 1.02}, {"Co": 1.02}]}, "structure": {"cell": {"a": 8.013, "c": 3.393}, "sites": [["Sc", "3f", 0.394, 0, 0], ["Sc", "3g", 0.753, 0, 0.5], ["Co", "1a", 0, 0, 0], ["Al", "2d", "1/3", "2/3", 0.5]], "relaxed_in": "r²SCAN", "starting_structure": "a calculated one from the Open Quantum Materials Database", "slab": {"atoms": 27, "thickness_A": 12.0, "surface_cell": {"a": 3.39, "b": 13.88, "gamma": 90.0}}}, "ground_state": {"method": "r²SCAN", "program": "dft", "energy_above_hull_meV_per_atom": 37, "magnetic_order": "ferromagnetic"}, "run_times": {"this_property": ["The learned potential PET-OMat, first guess at the structure, which DFT may not use (9 atoms): 13 s on 4 vCPUs (AMD EPYC).", "The learned potential PET-OMat, screening and relaxations of candidate slabs, 3 runs (at most 96 atoms): from 42 s (1 face) to 3.4 min (8 faces) on 16 vCPUs (AMD EPYC), summing to 5.0 min.", "r²SCAN relaxation in a fixed cell, 4 runs (spin-polarised, cell with vacuum, 5 steps): from 54 s (18 atoms, 55 k-points) to 1.8 min (27 atoms, 25 k-points) on 16 vCPUs, summing to 6.0 min.", "r²SCAN single point, 6 runs (spin-polarised): from 18 s (9 atoms, 980 k-points) to 5.6 min (27 atoms, 64 k-points, cell with vacuum) on 16 vCPUs, summing to 12 min.", "Together these used 6.2 vCPU-hours.", "These runs were for 3 cuts of its faces together."]}}